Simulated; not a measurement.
{"fragment": "cyclo[C(CHCH3)CHCHCHCH]", "formula": "C7H8", "face": "Ir(211)", "about": "Part of a network of reactions for the thermal atomic layer deposition of Ir on itself. The slab was cut from the crystal at rev-vdW-DF2's lattice (a = 3.859 Å), and is 8.5 Å thick, with its lowest 50% of atoms held. It has (111) terraces three atoms wide, between (100) steps. In rev-vdW-DF2's tests of this slab with Cl, CO and an adatom, a finer k-mesh than the energies' moved an energy of adsorption by up to 0.008 eV (0.4%), a wider cell (where the site was the same) by 0.009 eV (0.5%), and more held layers by 0.02 eV (1.2%), where the percentages are of those energies' mean size.", "method": "Plane-wave PAW DFT. rev-vdW-DF2 made the structures and vibrations, from starts that learned potentials proposed, and r²SCAN+rVV10, optB88-vdW and RPBE are single points on those structures. optB88-vdW is close kin to rev-vdW-DF2, so their agreement shows little, and RPBE has no dispersion, so it binds large fragments too weakly. A star marks what is adsorbed. Each fragment is alone in its cell on a clean face, where a film that grows is crowded and rough. Energies are electronic, with no zero-point energy unless they say so. The slab is Ir72, with its lowest 36 atoms held, in a cell of 1.09 nm² by 25 Å, with a dipole correction. Its k-mesh is 2×2 shifted for structures and 3×3 shifted for energies, which are extrapolated from a Gaussian smearing of 0.2 eV. Each energy had a search for lower electronic states. rev-vdW-DF2's also tested for a magnet, and the other methods have spin only where it found one. Free molecules and solids were relaxed in rev-vdW-DF2 too, in cells and meshes of their own, and each method has one cutoff for them and the slab. Atoms count as bonded within 1.22 times the sum of their covalent radii plus 0.1 Å, and hollows of different stacking aren't told apart. Wavenumbers are with the slab held still, so by the reduced mass the stretch of a bond to one of its atoms is too low, by up to about half where that atom is much the lighter.", "search": "The learned potential PET-MAD relaxed 112 starts, which were made by docking it at random sites. It then tried 96 changes to the lowest. Another learned potential relaxed 144 more starts. DFT relaxed 5 of the proposed structures.", "known_errors": ["Against 9 binding energies of H, O and small molecules on Ru, Rh and Ir, derived from measurements, the mean absolute error was 0.33 eV (29% of the mean size) in rev-vdW-DF2, 0.49 (43%) in r²SCAN+rVV10, 0.33 (29%) in optB88-vdW and 0.29 (25%) in RPBE. In rev-vdW-DF2, all of them were too strong. RPBE's error is mostly that of NH₃ and two alkanes, which it binds too weakly or not at all. In rev-vdW-DF2, 7 differences between them of over 0.2 eV (0.61 on average) were 25% off, and 100% had the right sign. So rev-vdW-DF2 missed our pass mark (0.2 eV and 25%, with differences under 50% off and 85% right in sign). Trends between faces are barely tested. No measured case had a halogen, a precursor or a large ligand, or was on Mo or a compound.", "A random 75 early fragments were searched again, about three times as hard and from another seed. In rev-vdW-DF2 that found a state over 0.1 eV lower (3% of a mean formation energy) in 6 of them, by at most 0.8 eV. The larger ones among them had had about 50 to 65 starts on PET-MAD, where later ones have 112."], "first_starts_that_became_something_else_on_PET-MAD": {"cyclo[C(CHCH3)CCHCHCH]* + H*": 5, "cyclo[C(CHCH3)CHCCHCH]* + H*": 4}, "adsorption_energy_eV": {"reaction": "cyclo[C(CHCH3)CHCHCHCH](g) → cyclo[C(CHCH3)CHCHCHCH]*", "rev-vdW-DF2": -3.97, "r²SCAN+rVV10": -4.53, "optB88-vdW": -3.8, "RPBE": -2.12, "range": "2.41 eV, 67% of their mean size (0.73 eV without RPBE)", "signs": "agree"}, "formation_energy_eV": {"reaction": "7 CH4(g) → cyclo[C(CHCH3)CHCHCHCH]* + 10 H2(g)", "rev-vdW-DF2": 4.31, "r²SCAN+rVV10": 4.81, "optB88-vdW": 4.42, "RPBE": 6.91, "range": "2.60 eV, 51% of their mean size (0.50 eV without RPBE)", "signs": "agree"}, "desorption": {"about": "Whole, by detailed balance with an ideal gas, assuming that every collision sticks with no barrier, on 15 sites a nm². It may react sooner. The adsorbate's atoms vibrate harmonically on a rigid slab, with imaginary modes and those under 50 cm⁻¹ raised to that, which understates the entropy of what is loosely bound.", "°C": [200, 300, 400], "rev-vdW-DF2_zero_point_change_on_adsorbing_eV": 0.02, "free_energy_of_adsorption_at_10_Pa_eV": {"rev-vdW-DF2": [-2.48, -2.17, -1.86], "r²SCAN+rVV10": [-3.04, -2.73, -2.42], "optB88-vdW": [-2.3, -1.99, -1.69], "RPBE": [-0.63, -0.32, -0.01]}, "log10_rate_constant_per_s": {"rev-vdW-DF2": [-22.5, -15.2, -10.1], "r²SCAN+rVV10": [-28.4, -20.1, -14.3], "optB88-vdW": [-20.6, -13.6, -8.8], "RPBE": [-2.8, 1.1, 3.7], "range": [25.6, 21.2, 18.0], "range_without_RPBE": [7.8, 6.5, 5.5]}}, "in_rev-vdW-DF2": {"bonded": "C to 1 Ir (×5)", "bonds_to_the_slab_Å": {"C5–Ir(s)": [2.27], "C8–Ir(s)": [2.12], "C10–Ir(s)": [2.21], "C12–Ir(s)": [2.2], "C14–Ir(s)": [2.11]}, "own_bonds_Å": {"C1–C5": 1.51, "C5–C7": 1.42, "C7–C8": 1.48, "C8–C10": 1.45, "C10–C12": 1.48, "C7–C14": 1.48, "C12–C14": 1.45}, "bader_charge_e": -0.09, "bader_charges_e": {"C1": 0.02, "C5": -0.06, "C7": -0.04, "C8": -0.11, "C10": -0.08, "C12": -0.08, "C14": -0.11}, "work_function_eV": {"clean": 5.53, "with_it": 4.49}, "d_band_centre_of_the_bonded_atoms_when_clean_eV": -2.03, "largest_move_of_a_slab_atom_Å": 0.17, "wavenumbers_cm-1": "79 93 128 205 222 257 299 328 424 440 455 595 619 654 759 779 783 804 862 870 882 935 955 984 1006 1031 1057 1161 1216 1252 1285 1320 1338 1352 1390 1395 1452 2829 2921 2965 3015 3090 3100 3109 3119", "poses_and_their_eV_above_it_on_the_structures_mesh": [["C to 1 Ir (×5)", 0.0], ["C to 1 Ir (×6)", 0.1], ["C to 1 Ir (×5)", 0.1], ["C to 1 Ir (×6)", 0.19], ["C to 1 Ir (×4)", 0.4]], "structure_Å": "C1 0.00 0.00 2.06; H2 -0.05 -0.14 3.16; H3 -0.47 0.96 1.80; H4 -0.62 -0.80 1.60; C5 1.43 -0.09 1.60; H6 1.87 -1.09 1.70; C7 2.32 0.99 1.86; C8 1.95 2.41 2.04; H9 1.01 2.72 2.49; C10 3.18 3.17 2.05; H11 3.27 4.20 2.42; C12 4.32 2.23 2.04; H13 5.31 2.50 2.41; C14 3.79 0.89 2.02; H15 4.26 0.00 2.45; Ir(s) 1.86 0.44 -0.57; Ir(s) 2.23 3.10 0.06; Ir(s) 4.41 1.32 0.05"}, "run_times": ["a search for a fragment's poses with the learned potential PET-MAD (87 atoms): 701 s on 16 vCPUs (Intel Xeon).", "relaxations with a learned potential, and not DFT (87 atoms): 18 s on one shared H100.", "rev-vdW-DF2 relaxation of a slab, 6 runs (72 to 87 atoms): 37 to 340 s each on 16 vCPUs (AMD EPYC, Intel Xeon).", "rev-vdW-DF2 single point on a slab, with a search for lower electronic states, 4 runs (72 to 87 atoms): 23 to 382 s each on 16 vCPUs (AMD EPYC).", "r²SCAN+rVV10 single point on a slab, with a search for lower electronic states, 2 runs (72 to 87 atoms): 120 to 226 s each on 16 vCPUs (AMD EPYC).", "optB88-vdW single point on a slab, with a search for lower electronic states, 2 runs (72 to 87 atoms): 48 to 101 s each on 16 vCPUs (AMD EPYC, Intel Xeon).", "RPBE single point on a slab, with a search for lower electronic states, 2 runs (72 to 87 atoms): 37 to 50 s each on 16 vCPUs (AMD EPYC).", "rev-vdW-DF2 force constants of an adsorbate by finite differences in the DFT code, 3 runs (87 atoms): 493 to 1,447 s each on 16 vCPUs (AMD EPYC, Intel Xeon)."]}